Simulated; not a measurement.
{"formula": "Na3Ag4F8", "space_group": "C2/m", "property": "electric field gradients and quadrupole couplings", "method": {"name": "r²SCAN", "program": "dft", "known_error": "In our tests on 74 crystals, none a known magnet or with a U, 83 quadrupole couplings lay typically 10% from the measured ones, but small ones can be far off, and in four salts with nearly degenerate d orbitals Fe's Mössbauer splittings were mostly 1.6 to 3 times too large."}, "notes": ["The gradients are for atoms at rest. Vzz is the tensor's principal value of largest size. A coupling is the size of eQVzz/h, for the isotope's tabulated quadrupole moment Q (Stone, IAEA, INDC(NDS)-0833, 2021). A site's number counts its element's sites in the structure's order.", "The gradients are those of the magnetic state, whose order, uneven filling of the orbitals or slight distortion can give a site a gradient or an asymmetry that the structure's symmetry forbids. Where it makes a site's atoms differ, the largest is given. An NQR line leaves out the hyperfine field of that order, which would split it.", "The remaining notes are on the crystal's structure and ground state.", "Without a U, r²SCAN can turn an insulating oxide or halide with moments into a metal.", "r²SCAN can give a metal moments that are too large, or that the real one lacks, and can choose the wrong order."], "caution": "Some of these results are doubtful; see the notes after them.", "structure": {"cell": {"a": 9.24, "b": 9.705, "c": 6.634, "beta": 133.64}, "sites": [["Na", "2a", 0, 0, 0], ["Na", "4e", 0.25, 0.25, 0], ["Ag", "2b", 0, 0.5, 0], ["Ag", "2c", 0, 0, 0.5], ["Ag", "4f", 0.25, 0.25, 0.5], ["F", "4g", 0, 0.236, 0], ["F", "4h", 0, 0.2551, 0.5], ["F", "4i", 0.228, 0, 0.4738], ["F", "4i", 0.2288, 0, 0.9618]], "relaxed_in": "r²SCAN", "starting_structure": "a calculated one from the Alexandria database"}, "values": {"sites": {"Na1": {"Vzz_1e21_V_per_m2": -0.22, "asymmetry": 0.3, "Vzz_axis": "at 14° to its shortest bond (to F)", "isotope": "23Na", "quadrupole_coupling_size_MHz": 0.55, "highest_NQR_line_MHz": 0.279}, "Na2": {"Vzz_1e21_V_per_m2": -0.49, "asymmetry": 0.7, "Vzz_axis": "towards a neighbouring F", "isotope": "23Na", "quadrupole_coupling_size_MHz": 1.24, "highest_NQR_line_MHz": 0.67}, "Ag1": {"Vzz_1e21_V_per_m2": -5.32, "asymmetry": 0.51}, "Ag2": {"Vzz_1e21_V_per_m2": -7.77, "asymmetry": 0.37}, "Ag3": {"Vzz_1e21_V_per_m2": 2.97, "asymmetry": 0.75}, "F1": {"Vzz_1e21_V_per_m2": 4.65, "asymmetry": 0.36}, "F2": {"Vzz_1e21_V_per_m2": 8.65, "asymmetry": 0.04}, "F3": {"Vzz_1e21_V_per_m2": -3.31, "asymmetry": 0.0}, "F4": {"Vzz_1e21_V_per_m2": -3.69, "asymmetry": 0.87}}}, "ground_state": {"method": "r²SCAN", "program": "dft", "energy_above_hull_meV_per_atom": 48, "magnetic_order": "ferromagnetic", "kind_of_order_is_decided_in_this_method": false}, "notes_on_the_results": {"notes": ["At Ag1, Ag2, Ag3, F1, F2, F3 and F4, a coarser mesh of k-points may change the gradient by up to a quarter, or by 0.04 × 10²¹ V/m² where it is small.", "Where the asymmetry is near 1, Vzz's sign and axis say little.", "The remaining notes are on the crystal's structure and ground state.", "The magnetic order is undecided, since the lowest states are too close to rank with confidence."]}, "run_times": {"this_property": ["r²SCAN single point with electric field gradients, 2 runs (15 atoms, spin-polarised): 68 s (432 k-points) and 3.6 min (10×10×10 k-mesh) on 16 vCPUs (Intel Xeon)."]}}